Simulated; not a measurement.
{"material": "amorphous Zr₂Al₂O₇", "defect": "Co in place of Al", "method": "These results are calculated by density functional theory, in the hybrid HSE06 unless a key names another functional. The film is modelled by 6 periodic cells, with no surface, which were chosen from 8 for a low energy and a wide gap. First the learned potential PET-MAD-S 1.6 quenched them from the melt at about 60 K/ps, with springs to keep hot anions from pairing. r²SCAN then aged each by keeping whichever of over 100 local disturbances lowered it, and r²SCAN+rVV10 relaxed it to zero stress. Plain r²SCAN then relaxed its atoms once more. Each site is a random Al atom of a cell. The film only relaxes about the defect, and isn't melted or annealed with it, so an impurity that was there during growth may be bonded otherwise. Our plane-wave PAW DFT code relaxed each charge at fixed volume and spin, first in r²SCAN (500 eV) from distorted starts and from the neighbouring charges' structures, and then in HSE06 (450 eV) from the best of those, at Γ. Spin–orbit coupling and zero-point motion are left out. Charged cells have Kumagai and Oba's correction, and vertical levels that of Gake et al., both in our own code, with the film's dielectric constants from perturbation theory in r²SCAN, at Γ in one to three of its cells.", "known_error": "In our tests, mostly on vacancies, H and main-group guests in oxides and nitrides, a site's thermodynamic level in HSE06 moved by 0.05 eV in VASP at the same structures (root mean square), by 0.2 in a cell four times as large, and by 0.2 with 60% more starts, which moved a mean of six sites by 0.1. Most hardly moved, and a few by 1 eV or more. Those starts moved HSE06's vertical levels by 0.4 eV, and formation energies in both HSE06 and r²SCAN by 0.2, apart from two sites in Si₃N₄. Where we compared them, HSE06's gaps of such cells lay from about 1.5 eV under measured ones (SiO₂ and AlN) to about 1 over (Nb₂O₅), so whether a level near an edge is in a real film's gap isn't settled.", "check_against_measurements": "In HSE06, eleven vertical levels in amorphous oxides were 0.9 eV from measured absorption, photoemission and detrapping energies (root mean square), which misses our bar of 0.6, though an absorption also has the attraction that these leave out. The error in a change was 1.2 eV, against 2.1 for predicting none. HSE06's thermodynamic levels in two silicate glasses failed against redox potentials in melts: under 80% of pairs were in order, and changes were worse than predicting none. A melt compensates each charge and these cells don't, and the errors follow the defect's charge, by about 1 eV for each unit.", "definitions": "A level is the Fermi level at which two relaxed charges are equal in energy, whatever barrier lies between them. A vertical level keeps the atoms of its first charge, and has no attraction between electron and hole. Each method's edges are its own highest filled and lowest empty levels of the same cell with nothing added. They can be tail states, and they and the film's own traps can lie on the miscoordinated atoms that a fast quench leaves. U is the level at which a charge gains an electron less that at which it loses one. It is given only at sites where every carrier is on or beside the defect, and the spin on the Co changes in both steps with no bond between anions made or broken, so its mean needn't be the difference of the mean levels. A carrier counts as spread if under about half of it lies in a sphere of 15 atoms' volume. So small a cell can't hold a shallow, hydrogen-like state. A state with no unpaired electron is spin-restricted. Each method has its own state of each charge, which is the lowest that it found, except that one with a spread carrier has to be 0.7 eV lower to count, and one with a carrier trapped elsewhere 0.5 eV. Charges that weren't tried can be lower, as the film itself can trap further carriers. A bond is any contact within 0.45 Å of the covalent radii's sum that no third atom bridges at over 80°. Formation energies have the Fermi level at the method's own valence edge, and exchange atoms with fcc Co and fcc Al. They leave out what the glass itself gained, where undoing the defect shows a gain. If the Co held all the change, its formal valence would be the charge plus 3. An atom's spin or share is that in its Voronoi cell.", "charges_tried": ["+1", "0", "−1", "−2"], "site": "1 of 6", "place_angstrom": [1.66, 5.19, 5.63], "bonds_of_the_Al_that_was_there_in_r2scan": "O at 1.78, O at 1.83, O at 1.90, O at 1.92, O at 1.93 Å", "the_host_cells_atoms_by_number_of_bonds_in_r2scan": {"Al": {"4": 6, "5": 12, "6": 2}, "O": {"3": 49, "4": 20, "5": 1}, "Zr": {"5": 1, "6": 5, "7": 11, "8": 3}}, "structure_before_relaxing_made_from_the_r2scan_host": {"lattice_angstrom": [[10.687, 0.014, -0.02], [0.013, 10.925, -0.003], [-0.019, -0.003, 10.468]], "positions_angstrom": {"Al1": [6.76, 8.61, 7.38], "Al2": [6.93, 5.65, 7.02], "Al3": [1.57, 10.05, 5.78], "Al4": [-0.47, 3.11, 3.59], "Al5": [4.49, 10.68, 9.73], "Al6": [6.2, 10.56, 2.06], "Al7": [4.22, 9.47, 6.69], "Al8": [9.28, 9.75, 7.52], "Al9": [7.29, 9.53, 4.71], "Al10": [7.59, 9.87, 10.31], "Al11": [4.49, 6.7, 8.56], "Al12": [7.41, 6.09, 4.16], "Al13": [9.52, 4.32, 1.08], "Al14": [3.92, 2.64, 0.07], "Al15": [1.07, 5.98, 2.55], "Al16": [9.47, 0.79, 5.26], "Al17": [6.32, 3.26, 4.87], "Al18": [4.49, 6.58, 5.16], "Al19": [0.92, 8.93, 2.6], "O20": [3.4, 10.61, 5.44], "O21": [5.0, 8.1, 7.64], "O22": [8.96, 2.8, 2.08], "O23": [4.42, 8.3, 1.84], "O24": [9.03, 2.48, 4.87], "O25": [7.28, 6.44, 2.33], "O26": [1.85, 5.67, 0.85], "O27": [8.64, 0.37, 6.73], "O28": [8.76, 5.89, 5.44], "O29": [1.59, 9.46, 4.12], "O30": [7.3, 7.07, 8.02], "O31": [1.84, 4.18, 7.26], "O32": [-0.1, 4.56, 2.58], "O33": [3.35, 9.39, 9.82], "O34": [4.6, 3.74, 5.22], "O35": [5.9, 10.43, 0.28], "O36": [7.5, 9.87, 8.48], "O37": [0.56, 0.66, 5.73], "O38": [7.86, 1.96, 8.69], "O39": [0.34, 3.85, 5.24], "O40": [8.67, 10.65, 4.12], "O41": [4.57, 6.05, 3.49], "O42": [3.37, 0.95, -0.08], "O43": [6.15, 1.55, 5.48], "O44": [7.76, 4.23, 10.83], "O45": [3.23, 2.04, 6.56], "O46": [9.56, 6.17, 0.76], "O47": [4.72, 6.81, 10.28], "O48": [3.39, 5.73, 6.22], "O49": [5.83, 9.82, 3.61], "O50": [10.38, 10.58, 8.75], "O51": [10.85, 1.46, 3.15], "O52": [6.22, 6.38, 5.51], "O53": [2.86, 2.98, 1.46], "O54": [1.32, 1.43, 8.67], "O55": [3.83, 11.28, 2.9], "O56": [-0.14, 3.57, 10.28], "O57": [8.04, 7.96, 3.96], "O58": [2.02, 7.59, 2.29], "O59": [8.65, 0.41, 0.11], "O60": [5.28, 2.63, 3.27], "O61": [5.44, 5.22, 8.05], "O62": [10.5, 7.3, 3.24], "O63": [6.11, 9.84, 6.15], "O64": [4.06, 8.25, 5.14], "O65": [10.73, 9.19, 6.3], "O66": [0.7, 6.62, 6.08], "O67": [2.1, 5.26, 3.86], "O68": [5.67, 2.58, 10.62], "O69": [5.45, 2.52, 7.94], "O70": [8.13, 8.13, -0.07], "O71": [1.08, 8.46, 9.91], "O72": [8.28, 4.87, 8.16], "O73": [7.13, 3.94, 6.31], "O74": [0.46, 0.96, 0.63], "O75": [10.11, 9.51, 1.95], "O76": [4.85, 10.79, 8.02], "O77": [7.09, 1.13, 2.26], "O78": [2.7, 6.63, 8.82], "O79": [5.02, 4.55, 1.55], "O80": [10.09, 2.78, 7.62], "O81": [0.17, 5.92, 8.7], "O82": [8.25, 8.75, 6.21], "O83": [7.69, 9.65, 1.75], "O84": [3.33, 3.76, 9.31], "O85": [1.99, 10.05, 1.59], "O86": [2.6, 2.41, 3.89], "O87": [2.4, 9.23, 7.21], "O88": [7.17, 4.32, 3.7], "O89": [9.74, 8.08, 8.17], "Zr90": [3.94, 3.85, 7.23], "Zr91": [2.01, 1.23, 2.18], "Zr92": [6.78, 3.53, 9.09], "Zr93": [1.47, 4.69, 9.6], "Zr94": [6.59, 0.8, 7.35], "Zr95": [9.14, 0.49, 2.08], "Zr96": [9.2, 3.98, 6.33], "Zr97": [3.71, 4.08, 3.12], "Zr98": [3.67, 9.29, 3.45], "Zr99": [9.92, 1.6, 9.38], "Zr100": [9.8, 7.68, 5.22], "Zr101": [2.82, 7.72, 0.36], "Zr102": [8.96, 6.59, 9.25], "Zr103": [1.26, 2.2, 6.86], "Zr104": [5.43, 6.49, 1.69], "Zr105": [4.16, 1.43, 4.74], "Zr106": [1.51, 10.52, 9.91], "Zr107": [8.81, 7.86, 1.89], "Zr108": [6.8, 3.1, 1.9], "Zr109": [1.06, 7.73, 7.9], "Co110": [1.66, 5.19, 5.63]}}, "gap_in_hse06_ev": 5.54, "gap_in_r2scan_ev": 4.32, "levels": [{"charges": "+1/0", "above_valence_edge_in_hse06_ev": 0.8, "below_conduction_edge_in_hse06_ev": 4.75, "above_valence_edge_in_r2scan_ev": 0.39, "notes_on_hse06": ["Here the spin changes on the atoms beside the Co, and hardly on the Co itself."]}, {"charges": "0/−1", "above_valence_edge_in_hse06_ev": 1.87, "below_conduction_edge_in_hse06_ev": 3.67, "above_valence_edge_in_r2scan_ev": 1.44}, {"charges": "−1/−2", "above_valence_edge_in_hse06_ev": 4.72, "below_conduction_edge_in_hse06_ev": 0.83, "above_valence_edge_in_r2scan_ev": 3.45}], "vertical_levels": [{"from_charge": "+1", "to_charge": "0", "above_valence_edge_in_hse06_ev": 2.33, "below_conduction_edge_in_hse06_ev": 3.21}, {"from_charge": "0", "to_charge": "−1", "above_valence_edge_in_hse06_ev": 3.0, "below_conduction_edge_in_hse06_ev": 2.54}, {"from_charge": "−1", "to_charge": "0", "above_valence_edge_in_hse06_ev": 0.78, "below_conduction_edge_in_hse06_ev": 4.76}, {"from_charge": "−1", "to_charge": "−2", "above_valence_edge_in_hse06_ev": 5.65, "below_conduction_edge_in_hse06_ev": -0.11, "notes_on_hse06": ["Here it lies within the conduction band."]}, {"from_charge": "−2", "to_charge": "−1", "above_valence_edge_in_hse06_ev": 3.58, "below_conduction_edge_in_hse06_ev": 1.96}], "u_by_charge_in_hse06_ev": {"−1": 2.84}, "states_in_hse06": [{"charge": "+1", "unpaired_electrons": 5, "carriers": "on or beside the defect", "lowest_of_the_charges_tried_at_fermi_levels": "below 0.80 eV", "formation_energy_in_r2scan_ev": 5.09, "correction_included_in_hse06_ev": 0.17, "bonds_of_the_added_Co": "O at 1.75, O at 1.94, O at 1.96, O at 2.00, O at 2.00 Å", "atoms_with_most_spin": [{"atom": "Co110", "spin": 3.17}, {"atom": "O67", "spin": 0.91, "from_the_added_atom_angstrom": 1.9, "bonds": "Co at 1.94, Al at 2.13, Zr at 2.28 Å"}, {"atom": "O66", "spin": 0.32, "from_the_added_atom_angstrom": 1.8, "bonds": "Co at 1.75, Zr at 2.10, Zr at 2.19 Å"}, {"atom": "O48", "spin": 0.14, "from_the_added_atom_angstrom": 2.0, "bonds": "Al at 1.74, Co at 1.96, Zr at 2.18 Å"}], "other_minima": [{"uncorrected_energy_over_this_in_hse06_ev": 0.21, "unpaired_electrons": 3}, {"uncorrected_energy_over_this_in_hse06_ev": 0.6, "unpaired_electrons": 1}], "unpaired_electrons_tried_in_either_method": [1, 3, 5], "starts": {"HSE06": 3, "r²SCAN": 22}, "largest_force_ev_per_angstrom": 0.028, "relaxed_positions_of_atoms_that_moved_over_0.15_angstrom": {"Al15": [0.69, 6.03, 2.18], "Al19": [0.98, 9.12, 2.52], "O23": [4.12, 8.17, 1.95], "O32": [0.0, 4.4, 2.52], "O41": [4.32, 6.0, 3.51], "O46": [9.74, 6.12, 0.88], "O58": [1.53, 7.59, 1.97], "O62": [10.24, 7.06, 3.33], "O67": [1.97, 5.31, 3.73], "O75": [10.07, 9.52, 2.1]}}, {"charge": "0", "unpaired_electrons": 4, "carriers": "on or beside the defect", "lowest_of_the_charges_tried_at_fermi_levels": "above 0.80 eV and below 1.87 eV", "formation_energy_in_r2scan_ev": 5.48, "bonds_of_the_added_Co": "O at 1.81, O at 1.84, O at 1.92, O at 1.93 Å", "atoms_with_most_spin": [{"atom": "Co110", "spin": 3.15}, {"atom": "O67", "spin": 0.27, "from_the_added_atom_angstrom": 1.8, "bonds": "Co at 1.81, Al at 1.88, Zr at 2.17 Å"}, {"atom": "O66", "spin": 0.18, "from_the_added_atom_angstrom": 1.8, "bonds": "Co at 1.84, Zr at 2.08, Zr at 2.13 Å"}, {"atom": "O39", "spin": 0.15, "from_the_added_atom_angstrom": 1.9, "bonds": "Co at 1.93, Al at 1.94, Zr at 2.13, Zr at 2.46 Å"}], "other_minima": [{"uncorrected_energy_over_this_in_hse06_ev": 0.31, "unpaired_electrons": 2}], "unpaired_electrons_tried_in_either_method": [0, 2, 4], "starts": {"HSE06": 4, "r²SCAN": 12}, "largest_force_ev_per_angstrom": 0.009, "relaxed_positions_of_atoms_that_moved_over_0.15_angstrom": {"Al11": [4.4, 6.63, 8.42], "O23": [4.28, 8.23, 1.89], "O48": [3.77, 5.9, 6.66], "O58": [1.78, 7.58, 2.11], "O61": [5.56, 5.14, 8.2], "O62": [10.38, 7.17, 3.3], "Co110": [1.54, 5.13, 5.54]}}, {"charge": "−1", "unpaired_electrons": 3, "carriers": "on or beside the defect", "lowest_of_the_charges_tried_at_fermi_levels": "above 1.87 eV and below 4.72 eV", "formation_energy_in_r2scan_ev": 6.92, "correction_included_in_hse06_ev": 0.02, "bonds_of_the_added_Co": "O at 1.91, O at 1.96, O at 1.97, O at 2.03 Å", "atoms_with_most_spin": [{"atom": "Co110", "spin": 2.71}], "unpaired_electrons_tried_in_either_method": [1, 3], "starts": {"HSE06": 1, "r²SCAN": 12}, "largest_force_ev_per_angstrom": 0.028, "relaxed_positions_of_atoms_that_moved_over_0.15_angstrom": {"Al11": [4.4, 6.62, 8.41], "O39": [0.25, 3.67, 5.21], "O48": [3.81, 5.89, 6.68], "O61": [5.57, 5.13, 8.22], "O67": [2.13, 5.26, 3.71], "Co110": [1.53, 5.12, 5.57]}}, {"charge": "−2", "unpaired_electrons": 2, "carriers": "on or beside the defect", "lowest_of_the_charges_tried_at_fermi_levels": "above 4.72 eV", "formation_energy_in_r2scan_ev": 10.38, "correction_included_in_hse06_ev": 0.28, "bonds_of_the_added_Co": "O at 2.01, O at 2.06, O at 2.06, O at 2.10 Å", "atoms_with_most_spin": [{"atom": "Co110", "spin": 2.03}], "other_minima": [{"uncorrected_energy_over_this_in_hse06_ev": 0.41, "unpaired_electrons": 4, "carriers": "some trapped elsewhere in the film"}], "unpaired_electrons_tried_in_either_method": [0, 2, 4], "starts": {"HSE06": 2, "r²SCAN": 12}, "largest_force_ev_per_angstrom": 0.024, "relaxed_positions_of_atoms_that_moved_over_0.15_angstrom": {"Al11": [4.4, 6.63, 8.42], "O31": [1.87, 4.17, 7.5], "O39": [0.24, 3.63, 5.18], "O48": [3.78, 5.91, 6.69], "O61": [5.57, 5.14, 8.2], "O67": [2.13, 5.21, 3.67], "Zr103": [1.25, 2.33, 6.73], "Co110": [1.74, 5.04, 5.63]}}]}